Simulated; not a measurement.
{"formula": "V2Fe3Ge", "space_group": "P6_3/mmc", "property": "Bader charges", "method": {"name": "r²SCAN, with Bader's analysis of the density", "program": "our DFT code", "known_error": "In our tests on over 100 crystals, our DFT code's and VASP's mean charges of an element differed by 0.01 e in the median, and by about 0.3 e at most, in perchlorates, where our DFT code's match a calculation with all the electrons."}, "notes": ["A Bader charge is not an oxidation state: in a salt it's usually smaller, and in an alloy it also counts how the atoms share the space.", "Our own script averages the atoms' charges, and gives any maximum of the density on a bond between two like atoms of a non-metal or metalloid to those atoms.", "Electrons between the atoms, as in an electride, count as an atom's unless the density has a maximum there.", "The remaining notes are on the crystal's structure and ground state.", "r²SCAN puts the magnetic metals Cr, Fe and Co too low in energy beside many of their compounds, so one that has been made can seem unstable, most of all where that element is among its competing phases.", "r²SCAN can give a metal moments that are too large, or that the real one lacks, and can choose the wrong order.", "r²SCAN's large moments on V made several metals' volumes over 5% too large in our tests."], "values": {"mean_charges_e": {"V": 0.9, "Fe": -0.32, "Ge": -0.82}, "mean_basin_volumes_Å3": {"V": 11.6, "Fe": 12.8, "Ge": 16.1}}, "structure": {"cell": {"a": 4.737, "c": 7.975}, "sites": [["V", "4f", "1/3", "2/3", 0.0661], ["Fe", "6h", 0.8282, 0.6564, 0.25], ["Ge", "2a", 0, 0, 0]], "relaxed_in": "r²SCAN", "starting_structure": "a calculated one from the Alexandria database"}, "ground_state": {"method": "r²SCAN", "program": "our DFT code", "energy_above_hull_meV_per_atom": 121, "magnetic_order": "antiferromagnetic"}, "run_times": {"this_property": ["Our DFT code, r²SCAN single point with Bader charges (12 atoms, 847 k-points, spin-polarised): 51 s on 16 vCPUs (AMD EPYC)."]}}